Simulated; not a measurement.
{"formula": "ZrCuSi", "space_group": "Pnma", "property": "relaxed structure and formation energy", "method": {"name": "r²SCAN", "program": "dft", "known_error": "On alloys and other crystals with few anions or none in our tests, it missed measured formation enthalpies by 0.05 eV per atom and volumes by 1.5% on average."}, "notes": ["A learned potential took the relaxation's first steps, and DFT finished it. No distortion of lower symmetry was looked for, except any that an order of spins or orbitals brings, so the crystal may be unstable against one.", "The hull is built from a list of measured and predicted phases of these elements, in the same method. Most of those were relaxed by a learned potential and then loosely by DFT, which in a few left the potential's cell as it was.", "In our tests the cohesive energies of 22 transition metals missed by 0.4 eV per atom on average, and a compound carries its elements' errors in proportion.", "The states at the Fermi level are averaged over about 0.1 eV.", "The formation energy is relative to ω-Zr (lower in r²SCAN than its usual form), fcc Cu and diamond Si.", "Our list of phases has no other structure of this formula, so none was compared."], "structure": {"cell": {"a": 6.509, "b": 3.928, "c": 7.24}, "sites": [["Zr", "4c", 0.0078, 0.25, 0.196], ["Cu", "4c", 0.1728, 0.25, 0.5775], ["Si", "4c", 0.2807, 0.25, 0.9014]], "relaxed_in": "r²SCAN", "before_relaxation": {"source": "a calculated one from the Materials Project", "space_group": "Pnma", "cell": {"a": 6.512, "b": 3.924, "c": 7.245}, "sites": [["Zr", "4c", 0.0078, 0.25, 0.1953], ["Cu", "4c", 0.1732, 0.25, 0.5775], ["Si", "4c", 0.2811, 0.25, 0.9013]]}}, "values": {"formation_energy_eV_per_atom": -0.709, "energy_above_hull_meV_per_atom": 0, "cohesive_energy_eV_per_atom": 5.46, "band_gap_eV": 0.0, "states_at_fermi_level_per_eV_per_atom": 0.39, "unenhanced_sommerfeld_coefficient_mJ_per_K2_per_mol_of_atoms": 0.92, "density_g_per_cm3": 6.56, "volume_Å3_per_atom": 15.43, "magnetic_order": "none", "dimensions_of_bonding": 3, "is_polar": false, "nearest_neighbours_Å": {"Cu–Si": 2.36, "Zr–Si": 2.78}, "neighbours": {"Zr": "5 Si (1 at 2.78, 2 at 2.81 and 2 at 2.82 Å), 6 Cu at 2.82 to 2.99 Å and 4 Zr (2 at 3.35 and 2 at 3.45 Å) [1 more Si at 3.27 Å]", "Cu": "4 Si (2 at 2.36, 1 at 2.45 and 1 at 2.56 Å) and 6 Zr at 2.82 to 2.99 Å", "Si": "4 Cu (2 at 2.36, 1 at 2.45 and 1 at 2.56 Å) and 5 Zr (1 at 2.78, 2 at 2.81 and 2 at 2.82 Å)"}, "shortest_distances_of_other_pairs_Å": {"Cu–Cu": 3.19, "Si–Si": 3.75}, "lowest_mixture_of_other_formulas": [{"formula": "Zr2CuSi2", "space_group": "C2/m", "share_of_atoms": 0.833, "formation_energy_eV_per_atom": -0.812, "structure_is_from": "Alexandria"}, {"formula": "Cu", "share_of_atoms": 0.167}], "energy_above_that_mixture_meV_per_atom": -33}, "notes_on_the_results": {"notes": ["The relaxed crystal is itself among the listed phases, one from the Materials Project, and the Materials Project or the COD lists a sample in its space group.", "No lower state came from starting with parallel or opposed spins."]}, "run_times": {"relaxation_and_ground_state": ["The learned potential PET-MAD, first guess at the structure, which DFT may not use (12 atoms): 14 s on 4 vCPUs (AMD EPYC).", "r²SCAN single point, 10 runs (12 atoms): from 7 s (192 k-points, light settings) to 5.1 min (200 k-points, spin-polarised, light settings) on 4 vCPUs, summing to 13 min.", "r²SCAN single point, 2 runs (24 atoms, 96 k-points, spin-polarised, light settings): 22 to 41 s each on 16 vCPUs.", "r²SCAN relaxation (12 atoms, 224 k-points, 7 steps): 59 s on 4 vCPUs (AMD EPYC 9R45).", "r²SCAN single point with band energies (12 atoms, 240 k-points, bands at 220 k-points): 44 s on 4 vCPUs (Intel Xeon 6975P-C).", "Together these used 78 vCPU-minutes."]}}